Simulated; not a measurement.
{"formula": "YPt7Bi2P2", "space_group": "I4/mmm", "property": "electric field gradients and quadrupole couplings", "method": {"name": "r²SCAN", "program": "dft", "known_error": "In our tests on 74 crystals, 83 quadrupole couplings of various elements lay typically 10% from the measured ones, and within 25% four times in five, though small ones can be far off."}, "notes": ["The gradients are for atoms at rest. Vzz is the tensor's principal value of largest size. A coupling is the size of eQVzz/h, for the isotope's tabulated quadrupole moment Q (Stone, IAEA, INDC(NDS)-0833, 2021, and for Bi arXiv:2503.19488). A site's number counts its element's sites in the structure's order. The gradients are calculated with harder PAW data than usual, which can change the gradients at elements other than Bi by about a tenth.", "Spin–orbit coupling is left out, which can move the gradients at and beside Pt and Bi. In our tests it moved some heavy elements' by next to nothing, and Bi's in Bi₂Se₃ by over half."], "caution": "Some of these results are doubtful; see the notes after them.", "values": {"sites": {"Y": {"Vzz_1e21_V_per_m2": -1.46, "asymmetry": 0.0}, "Pt1": {"Vzz_1e21_V_per_m2": null}, "Pt2": {"Vzz_1e21_V_per_m2": null}, "Pt3": {"Vzz_1e21_V_per_m2": null}, "Bi": {"Vzz_1e21_V_per_m2": -27.8, "asymmetry": 0.0, "Vzz_axis": "along c (towards a neighbouring Pt)", "isotope": "209Bi", "quadrupole_coupling_size_MHz": 284, "highest_NQR_line_MHz": 47.3}, "P": {"Vzz_1e21_V_per_m2": -3.21, "asymmetry": 0.0}}}, "structure": {"cell": {"a": 3.994, "c": 29.431}, "sites": [["Y", "2a", 0, 0, 0], ["Pt", "2b", 0, 0, 0.5], ["Pt", "4e", 0, 0, 0.3058], ["Pt", "8g", 0, 0.5, 0.0738], ["Bi", "4e", 0, 0, 0.21], ["P", "4e", 0, 0, 0.383]], "relaxed_in": "r²SCAN", "starting_structure": "a calculated one from the Alexandria database"}, "ground_state": {"method": "r²SCAN", "program": "dft", "energy_above_hull_meV_per_atom": 0, "magnetic_order": "none"}, "notes_on_the_results": {"notes": ["In 10²¹ V/m², Vzz comes out as −20.1 (asymmetry 0.00) at Pt1, −33.5 (asymmetry 0.00) at Pt2 and +9.14 (asymmetry 0.90) at Pt3. That isn't given as a value, since it's what is left of large parts that cancel, on which our codes have disagreed.", "By Löwdin's projections, Bi's p orbital along the axis of Vzz holds 1.07 electrons, and the two across it 0.99 each on average. These counts move charge from anions to cations, so they compare only between sites with like neighbours, and to about 0.03 electron. In our tests an imbalance of under 0.2 electron followed the gradient poorly.", "At Y and P, a coarser mesh of k-points may change the gradient by up to a quarter, or by 0.04 × 10²¹ V/m² where it is small.", "Where the asymmetry is near 1, Vzz's sign and axis say little."]}, "run_times": {"this_property": ["r²SCAN single point with electric field gradients (12 atoms, 1,024 k-points, 800 eV cutoff): 46 s on 16 vCPUs (AMD EPYC).", "r²SCAN single point with electric field gradients (12 atoms, 400 k-points, 800 eV cutoff): 40 s on 4 vCPUs (AMD EPYC).", "r²SCAN single point (12 atoms, 400 k-points): 34 s on 4 vCPUs (AMD EPYC).", "Together these used 17 vCPU-minutes."]}}